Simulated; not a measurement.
{"material": "amorphous Ta₇₁Zr₁₈Al₆Si₅ oxide", "nominal_atomic_percent": {"Al": 1.8, "O": 69.92, "Si": 1.5, "Ta": 21.35, "Zr": 5.41}, "how_its_cells_were_made": "The learned potential PET-MAD-S 1.6 cooled 6 melts of about 102 atoms (starting temperature 4200 to 4400 K) at 92 to 96 K/ps, with its pressure corrected to DFT's, to 45% of their starting temperature, and then to 300 K in a few ps. VASP, in r²SCAN+rVV10 without spin, then relaxed each glass's atoms and volume at 0 K. Springs kept the hot anions from pairing. So fast a quench leaves more disorder than a real glass has, and the composition may really crystallise or unmix.", "cells": 6, "density": {"method": "The volume that VASP's r²SCAN+rVV10 gave after the learned potential's quench.", "known_error": "It was 4% from the measured density (root mean square) in 45 oxide glasses and dense films.", "g_per_cm3": 6.77}, "thermal_conductivity": {"method": "Calculated by the harmonic theory of Allen and Feldman, in r²SCAN+rVV10 without spin, by our plane-wave PAW DFT code. That relaxed each cell's atoms again at its volume, to 0.003 eV/Å, and found its force constants by perturbation theory, at 500 eV and Γ. They were interpolated to 4×4×4 wavevectors, with the long-ranged forces of the Born charges. A mode's diffusivity sums its couplings to the others by the heat flux, and we gave that sum's delta function a Gaussian's standard deviation of 1.1 to 1.2 meV, which is four spacings of the lower half of the modes. The modes have Bose–Einstein statistics, and the structure is frozen at every temperature. Anharmonicity, the long free paths of sound waves, any electrons' heat and a film's interfaces are left out.", "known_error": "It usually reads low, and it failed its check on films. For about 55 bulk oxide glasses at room temperature, it gave a median 0.8 of the measured value, and 0.65 to 1.1 for eight in ten. About a quarter of those were measured as diffusivities, which we multiplied by our own heat capacities. For 19 oxide and nitride films the median was 0.8 too, but that range was 0.5 to 1.6, and it predicted the changes between one laboratory's films no better than assuming none. In–Zn and In–Ga–Zn oxides read 0.45 to 0.75, and no oxide of Hf or Zr could be checked. Other temperatures are nearly unchecked, and the cold values can be much lower still, as Si₃N₄'s was at 100 K.", "numerical_tests": "In tests on three to fourteen oxide cells each, other k-points, a higher cutoff or HSE06 moved the value at 300 K by under 2%. Twice the atoms moved Al₂O₃'s by 2%, and SiO₂'s by −1 ± 8%. VASP's force constants, with our own sum, agreed within 3% in two cells.", "cautions": ["Some of these results are doubtful; see the notes after them."], "at_300_k_w_per_m_k": 0.708, "its_standard_error_over_the_cells": 0.02, "by_cell_at_300_k_w_per_m_k": {"1": 0.708, "2": 0.759, "3": 0.618, "4": 0.753, "5": 0.739, "6": 0.674}, "thermal_diffusivity_at_300_k_mm2_per_s": 0.32, "by_temperature_w_per_m_k": {"100 K": 0.368, "150 K": 0.496, "200 K": 0.589, "250 K": 0.657, "300 K": 0.708, "400 K": 0.776, "500 K": 0.816, "600 K": 0.84}, "notes_on_the_results": {"cautions": ["In cells 1 and 5, some interpolated modes away from Γ are imaginary, and are left out."]}}, "minimum_thermal_conductivity": {"method": "Cahill and Pohl's formula, for comparison, with the speeds of sound from Voigt's averages of VASP's r²SCAN+rVV10 elastic constants. For those a learned potential proposed how the ions follow a strain.", "known_error": "For about 75 oxides and nitrides, the value at 300 K was a median 1.0 times the measured one, and 0.7 to 1.6 for eight in ten. Such cells' Young's moduli average about a fifth under the measured ones, so the speeds are probably a tenth low.", "longitudinal_and_transverse_speeds_km_per_s": [4.39, 2.41], "at_300_k_w_per_m_k": 0.82, "at_high_temperature_w_per_m_k": 0.9}, "thermodynamics": {"method": "Our harmonic sums over the same r²SCAN+rVV10 modes of our DFT code, at constant volume.", "known_error": "They weren't checked against measurements. They leave out anharmonicity, expansion, the glass transition and the configurational entropy.", "heat_capacity_j_per_g_k": {"100 K": 0.138, "150 K": 0.204, "200 K": 0.257, "250 K": 0.296, "300 K": 0.327, "400 K": 0.367, "500 K": 0.391, "600 K": 0.406}, "vibrational_entropy_at_300_k_j_per_k_and_mole_of_atoms": 19.6, "zero_point_energy_mev_per_atom": 73.5}, "vibrations": {"method": "Our sums over the same harmonic r²SCAN+rVV10 modes and Allen–Feldman diffusivities of our DFT code, with the cells pooled. A participation ratio is 1 where all atoms share a mode's energy equally.", "known_error": "They weren't checked against measurements. In four cells of various glasses, VASP's wavenumbers agreed within about 5 cm⁻¹ (root mean square). So small a cell describes the lowest band poorly, and overstates a localised mode's participation ratio.", "columns": ["per cent of the modes", "their mean diffusivity in mm²/s", "per cent of the conductivity at 300 K", "their mean participation ratio at Γ", "per cent of the infrared intensity at Γ, by the Born charges of every cell"], "by_wavenumber_per_cm": {"0 to 100": [10.1, 0.55, 23.6, 0.25, 0.7], "100 to 200": [17.0, 0.353, 24.6, 0.34, 4.7], "200 to 300": [16.3, 0.301, 18.7, 0.39, 11.5], "300 to 400": [13.9, 0.278, 13.2, 0.36, 15.4], "400 to 500": [11.9, 0.205, 7.3, 0.27, 12.4], "500 to 600": [8.6, 0.189, 4.1, 0.19, 15.8], "600 to 700": [8.1, 0.226, 3.7, 0.2, 19.0], "700 to 800": [4.4, 0.309, 2.2, 0.2, 10.2], "800 to 900": [4.4, 0.327, 1.8, 0.21, 5.0], "900 to 1000": [3.9, 0.194, 0.7, 0.13, 3.8], "1000 to 1100": [1.3, 0.081, 0.1, 0.05, 1.6]}}, "dielectric_response": {"method": "Perturbation theory in r²SCAN+rVV10 by our DFT code, on a shifted 2×2×2 mesh, with the ions' part from the harmonic modes at Γ. One soft mode can dominate that part in a cell, so these are medians over every cell.", "known_error": "These weren't themselves checked against measurements. In 356 oxide cells both constants were a median 2% above those of a method in VASP, whose static constant erred by about 25% against measured oxides. That one was 1.6 to 1.8 times too high for five of nine films with much La or Zr, and only 0.4 to 0.6 of the four highest measured constants, those of Nb₂O₅, SrTa₂O₆, LaLuO₃ and a bismuth borate.", "electronic_dielectric_constant": 4.09, "static_dielectric_constant": 18.9, "mean_born_charges_e": {"Al": 3.41, "O": -2.43, "Si": 3.98, "Ta": 6.01, "Zr": 5.28}}, "run_times": ["r²SCAN+rVV10 relaxation, perturbation theory with a field and Allen–Feldman sums in our DFT code, 6 runs (97 to 103 atoms): 461 to 705 s each on 16 vCPUs (AMD EPYC, Intel Xeon)."]}